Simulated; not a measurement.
{"formula": "LiLaZn2H8", "space_group": "P-3", "property": "relaxed structure and formation energy", "method": {"name": "r²SCAN", "program": "dft", "known_error": "On compounds other than oxides and halides in our tests, it missed measured formation enthalpies by 0.06 eV per atom and volumes by 1.6% on average. Its competing phases and elements may have used any of our builds. Put on one zero, their energies agreed within 0.13 meV per atom in nine of ten, but about one magnetic run in fifty ended in another state."}, "notes": ["A learned potential took the relaxation's first steps, and DFT finished it. No distortion of lower symmetry was looked for, except any that an order of spins or orbitals brings, so the crystal may be unstable against one.", "The hull is built from a list of measured and predicted phases of these elements, in the same method. Most of those were relaxed by a learned potential and then loosely by DFT, which in a few left the potential's cell as it was.", "The formation energy leaves out zero-point energy, which matters with so much hydrogen.", "A label such as H1 counts that element's sites, in the structure's order.", "The formation energy is relative to bcc Li, double hcp La, hcp Zn and H₂ molecules.", "Our list of phases has no other structure of this formula, so none was compared.", "The gap in r²SCAN is typically 20 to 30% too narrow, by our tests."], "structure": {"cell": {"a": 4.71, "c": 6.838}, "sites": [["Li", "1a", 0, 0, 0], ["La", "1b", 0, 0, 0.5], ["Zn", "2d", "1/3", "2/3", 0.2396], ["H", "2d", "1/3", "2/3", 0.4912], ["H", "6g", 0.0366, 0.3022, 0.2008]], "relaxed_in": "r²SCAN", "before_relaxation": {"source": "a calculated one from the Alexandria database", "space_group": "P-3", "cell": {"a": 4.641, "c": 6.817}, "sites": [["Li", "1a", 0, 0, 0], ["La", "1b", 0, 0, 0.5], ["Zn", "2d", "1/3", "2/3", 0.2334], ["H", "2d", "1/3", "2/3", 0.4906], ["H", "6g", 0.0172, 0.2969, 0.1992]]}}, "values": {"formation_energy_eV_per_atom": -0.276, "energy_above_hull_meV_per_atom": 41, "cohesive_energy_eV_per_atom": 2.54, "band_gap_eV": 2.95, "gap_is_direct": false, "least_direct_gap_eV": 3.05, "density_g_per_cm3": 3.6, "volume_Å3_per_atom": 10.95, "magnetic_order": "none", "dimensions_of_bonding": 3, "is_polar": false, "nearest_neighbours_Å": {"Zn–H": 1.6, "Li–H": 1.92, "La–H": 2.45}, "neighbours": {"Li": "6 H at 1.92 Å", "La": "12 H (6 at 2.45 and 6 at 2.72 Å) and 6 Zn at 3.25 Å [LaH₁₂ cuboctahedron]", "Zn": "4 H (3 at 1.60 and 1 at 1.72 Å), 3 Li at 3.18 Å and 3 La at 3.25 Å", "H1": "1 Zn at 1.72 Å and 3 La at 2.72 Å", "H2": "1 Zn at 1.60 Å, 1 Li at 1.92 Å and 1 La at 2.45 Å"}, "shortest_distances_of_other_pairs_Å": {"Li–La": 3.42}, "lowest_mixture_of_other_formulas": [{"formula": "LaH3", "space_group": "P6_3cm", "share_of_atoms": 0.295, "formation_energy_eV_per_atom": -0.683, "structure_is_by_analogy": true}, {"formula": "Li2ZnH4", "space_group": "Pnma", "share_of_atoms": 0.292, "formation_energy_eV_per_atom": -0.282, "structure_is_by_analogy": true}, {"formula": "H2", "share_of_atoms": 0.279}, {"formula": "LaZn13", "space_group": "Fm-3c", "share_of_atoms": 0.135, "formation_energy_eV_per_atom": -0.249, "structure_is_from": "the Materials Project"}], "energy_above_that_mixture_meV_per_atom": 41}, "notes_on_the_results": {"notes": ["Through its 6 H, Li shares faces with 2 La, and corners with 6 Zn. Through its 12 H, La shares faces with 2 Li, and edges with 6 La and 6 Zn. Through its 4 H, Zn shares edges with 3 La, and corners with 3 Li.", "No moments survive from a start with parallel spins.", "The band gap is indirect, from a point near k = (0.17, 0.11, 0.47) to A. The least direct gap lies at A. Here k is in the reciprocal axes of the conventional cell."]}, "run_times": {"relaxation_and_ground_state": ["The learned potential PET-MAD, first guess at the structure, which DFT may not use (12 atoms): 13 s on 4 vCPUs (AMD EPYC).", "r²SCAN single point, 2 runs (12 atoms): 7 s (81 k-points, spin-polarised) and 9 s (384 k-points) on 4 vCPUs (Intel Xeon).", "r²SCAN relaxation (12 atoms, 81 k-points, 7 steps): 11 s on 4 vCPUs (Intel Xeon).", "r²SCAN single point with band energies, 3 runs (12 atoms, 81 k-points): from 6 s (bands at 26 k-points) to 10 s (bands at 89 k-points) on 4 vCPUs (Intel Xeon), summing to 24 s.", "Together these used 4.3 vCPU-minutes."]}}